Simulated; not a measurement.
{"title": "Selective deposition: a molecule's loss from a full layer of nPrCOOH [butanoic acid] on bare Cu(111), by H₂O [water]", "notation": "A star marks what is bound to the surface. Where an atom or a bond is called the face's, it may be the layer's.", "scope": "Only a few sorts of loss were searched, and “the by-product” is whatever leaves the layer. The co-reactant has to react within the layer. Any that splits elsewhere on the metal and diffuses in is left out. No other isomer of what leaves was searched.", "series": [{"series": "Selective deposition: a molecule's loss from a layer of nPrCOOH [butanoic acid] on each surface, by H₂O [water]", "what_changes": "the surface"}, {"series": "Selective deposition: a molecule's loss from a layer of each inhibitor on bare Cu(111), by H₂O [water]", "what_changes": "the inhibitor"}, {"series": "Selective deposition: a molecule's loss from a layer of nPrCOOH [butanoic acid] on bare Cu(111), by each co-reactant", "what_changes": "the co-reactant"}], "method": {"slab": "The slab was cut from the bulk crystal, with 4 atomic layers. The lowest 2 are held at the bulk's places. Its pattern was then repeated in a wider cell. It carries a layer of C₄H₇O₂ from nPrCOOH, held by O–Cu bonds (nPrCOOH → C₄H₇O₂* + ½ H₂), with 9 in the cell, or 6.1 per nm². Learned potentials proposed that packing, and it's full by our own criterion. For each sort of loss up to three molecules were tried, from the half that the potential finds better held (or the nearest pairs, for a disulfide), and the easiest is given. A weaker one may go sooner, and the last ones later. For this record DFT relaxed all but the 54 held atoms of the slab's 225 (Cu₁₀₈C₃₆H₆₃O₁₈), in a periodic cell of 13.08 by 13.08 Å at 120° (1.48 nm²) that is 30 Å high.", "dft": "Plane-wave PAW DFT, with a cutoff of 540 eV (around which the plane waves fade out), a 2×2 mesh of k-points shifted from Γ by 0.5 and 0.5 of a step, Gaussian smearing of 0.2 eV and a dipole correction. Each gas is one molecule in a box, at the same cutoff. Structures were converged on r²SCAN+rVV10's own forces, to 0.03 eV/Å unless a doubt says otherwise, by our optimiser, in which a learned potential only chooses the next point. Each energy is then a single point with a search for lower electronic states, magnetic ones included. The values in optB88-vdW, rev-vdW-DF2 and RPBE are such single points on r²SCAN+rVV10's structures, and not those methods' own minima or saddles. RPBE has no dispersion term, so can put a state that dispersion binds, as it does a large adsorbed molecule, far too high.", "search_for_poses": "The bound state is the lowest unreacted one that the searches for reactions met, so only places near the reacting sites were tried.", "search_for_reactions": "The sorts of reaction were chosen by rule, from the molecule's groups and the face's sites. Each was searched with the potential PET-MAD (PET-MAD-S 1.6, learned from r²SCAN without spin), with D3(BJ) added, from many docked starts at a few sites of each kind, by climbing from half-made bonds and by driving them. DFT followed the likeliest paths of the likeliest sorts, going by their tops and by how firmly their products are held. A product is its own path's, and a lower one may lie at another site. A saddle has a negative curvature in DFT, and was followed down on both sides. No barrier was searched for between the gas, the bound state and a path's own start. A lower path, or another reaction altogether, may exist.", "warnings": "The optimiser's points go through the program's interface for dynamics, which can warn of a trajectory's energy whenever the search jumps to an unrelated structure. A real change of electronic state at a given structure shows against its single point, and is then listed as a doubt.", "states": "All of these are r²SCAN+rVV10's, unless a key names another method. An atom's number is its place in the cell, and a bonded neighbour is any atom within about 1.3 times the sum of the covalent radii, which at a saddle can be a mere contact. Energies count from the surface before the step, with any arriving gas far away. An imaginary wavenumber is from DFT's curvature along a direction that the optimiser's model gave, so its size is a lower limit. Where a molecule has no bound empty level, its LUMO is a state of its box. A d band's centre is taken from 10 eV below the Fermi level to 5 eV above. The dipole is the whole cell's, and is positive where its positive end is on top. Lists of vibrations hold the other atoms still, and so can give a smaller imaginary one. Positions are those of the molecule and the atoms that hold it, with the vacuum along +z."}, "known_errors": ["This method's transition states missed our check against measurements: r²SCAN+rVV10 put 18 of 19, mostly of small molecules on silicon and metals, lower against the gas than experiments do, and was off by 0.38 eV on average (76% of their mean size, or 3.7 decades in a rate at 250 °C), and rev-vdW-DF2 by 0.30 eV (59%). A second check judged r²SCAN+rVV10's mean errors by pass marks that we fixed beforehand. Its measurements are mostly of small molecules, and its desorptions mostly of weakly bound ones, near 200 K. The 55 free-energy barriers to desorption from metals were 22% off, mostly too high, which passes, but is no better than guessing one value for all (rev-vdW-DF2 was 30% off, mostly too low, and misses). Without Au and Ag r²SCAN+rVV10's error is 32%, which would miss. The 31 on bare oxides and graphite were 18% off, which passes (rev-vdW-DF2 was 29% off, and misses). The 20 prefactors of desorption were 1.5 decades off, mostly too high, which only just passes, but is no better than guessing one value for all. The 16 free-energy barriers to a first reaction on metals were 26% off, mostly too low, which misses (rev-vdW-DF2 was 26% off, mostly too low, and misses). The 14 free-energy barriers to a layer's decomposition on metals were 51% off, mostly too high, which misses, and is no better than guessing one value for all (rev-vdW-DF2 was 50% off, and misses). The worst was four times too high, in a perfect layer that left its fragments no free site, and 3 more layers gave no value. The 10 chances that a precursor reacts at a collision were 4.2 decades off, too high in 8, which misses, and is no better than guessing one value for all (rev-vdW-DF2 was 4.0 decades off, too high in 8, and misses). About half of those references are our estimates from the dose that saturates a face, whereas the calculation is for its best site. The 12 chances that H₂ or CH₄ reacts at a collision with a metal were 1.6 decades off, too high in 12, which passes (rev-vdW-DF2 was 1.0 decades off, too high in 10, and passes). The 43 full layers' densities were 27% off, which misses. On metals the outcome was right for 42 of 43 molecules that react on heating, and 18 of 27 that leave whole, which misses. Another 5 of its slowest cases hadn't ended. No rate was checked for a precursor of Mo, Ru or Hf, on a native oxide, or for any precursor on a layer.", "Outside the rates, energies are electronic ones, extrapolated to no smearing, with no zero-point, thermal or entropy terms and no spin–orbit coupling. They hold for this slab and coverage, and the slab's size wasn't varied for this case.", "The layer is one small, perfect patch, and its neighbours' rearranging adds noise to every energy. A molecule beside a gap, a step or an earlier loss may go much sooner. One that has made further bonds to the face or to its neighbours, which this layer leaves out, may go much later.", "These are calculated steps on ideal slabs, and no forecast of whether or where a film grows, even where the methods agree. A rule that we built on such steps called 22 of 50 published cases of selective deposition rightly (44%), where always saying “no selectivity” gets 25."], "doubts": ["Some of these results are doubtful; see the notes after them."], "binding": {"value": {"quantity": "adsorption energy, which is negative where it binds. With its sign turned it's the barrier to desorption, if none lies in the way of adsorption", "eV": {"r²SCAN+rVV10": -0.84, "optB88-vdW": -0.7, "rev-vdW-DF2": -0.64, "RPBE": 0.28}, "agreement": "The slab's 3 methods with dispersion agree on the sign, and span 0.20 eV, or 24% of r²SCAN+rVV10's value. RPBE, without dispersion, has the opposite sign to r²SCAN+rVV10."}, "held_by": "1 bond between its O and the face's Cu and 2 hydrogen bonds between its H and the face's O", "shortest_distances_Å": {"its O to the face's Cu": 2.05, "its H to the face's O": 1.72}, "states": {"the surface alone": {"bonded_neighbours_Å": {"Cu101": "9 Cu at 2.42 to 2.58", "O166": "C164 1.28, Cu100 2.08, Cu96 2.14"}, "bader_charges_e": {"Cu101": 0.09, "O166": -1.23}, "work_function_eV": 3.56, "d_band_centres_from_the_fermi_level_eV": {"Cu101": -2.64}, "dipole_e_Å": 1.12}, "the free molecule": {"bonded_neighbours_Å": {"O226": "H227 0.96, H228 0.96", "H227": "O226 0.96"}, "bader_charges_e": {"O226": -1.13, "H227": 0.57}, "homo_lumo_gap_eV": {"r²SCAN+rVV10": 7.22}}, "the bound molecule": {"bonded_neighbours_Å": {"Cu101": "O226 2.05, 9 Cu at 2.48 to 2.58", "O166": "C164 1.27, Cu100 2.02", "O226": "H228 0.98, H227 0.98, Cu101 2.05", "H227": "O226 0.98"}, "bader_charges_e": {"Cu101": 0.19, "O166": -1.24, "O226": -1.22, "H227": 0.64, "sum over the atoms from the gas": 0.05}, "work_function_eV": 3.42, "dipole_e_Å": 1.24}}, "vibrations": {"method": "r²SCAN+rVV10, harmonic, with imaginary wavenumbers written as negative", "moving_atoms": "H2O3", "zero_point_energy_less_the_reactants_eV": 0.14, "wavenumbers_per_cm": [3470, 3395, 1582, 981, 954, 905, 784, 528, 500, 462, 328, 315, 278, 230, 190]}, "positions_Å": "Cu100 -1.47 7.55 12.19; Cu101 0.76 8.85 12.17; C164 -2.46 8.41 14.76; O166 -1.51 7.79 14.19; O226 0.85 8.96 14.22; H227 0.07 8.42 14.47; H228 0.69 9.90 14.45"}, "reactions": [{"sort": "the group's replacement by the co-reactant", "equation": "C₄H₇O₂* + H₂O → nPrCOOH + OH*", "reacting_bonds": {"where_the_path's_search_began": "at a Cu atom bonded to nine Cu and one O, for the second molecule that was tried", "bonds_to_form": ["H227–O152"], "bonds_to_break": ["O226–H227"], "pairs_that_the_search_drew_together": ["O226–Cu82"], "bonds_free_to_break_or_stay": ["O152–Cu82", "O152–Cu94", "O153–Cu99"]}, "outcome": "One saddle was found on the path. Another proposed path has a saddle 0.20 eV lower in r²SCAN+rVV10, but was passed over, as its product was poorer or its other stages higher or not found. The product has a lower form, which a learned potential found and DFT relaxed, and the way to it wasn't calculated.", "doubts": ["Some of these results are doubtful; see the notes after them."], "values": [{"quantity": "barrier, from the bound molecule to the highest saddle", "eV": {"r²SCAN+rVV10": 1.29, "optB88-vdW": 1.18, "rev-vdW-DF2": 1.15, "RPBE": 0.71}, "agreement": "The slab's 3 methods with dispersion span 0.14 eV, or 11% of r²SCAN+rVV10's value."}, {"quantity": "energy of the highest saddle, from the reactants apart", "eV": {"r²SCAN+rVV10": 0.46, "optB88-vdW": 0.49, "rev-vdW-DF2": 0.51, "RPBE": 0.99}, "agreement": "The slab's 3 methods with dispersion agree on the sign, and span 0.05 eV, or 11% of r²SCAN+rVV10's value. RPBE, without dispersion, has the same sign as r²SCAN+rVV10."}, {"quantity": "reaction energy with all the products on the surface, from the reactants apart", "eV": {"r²SCAN+rVV10": 0.04, "optB88-vdW": -0.06, "rev-vdW-DF2": -0.04, "RPBE": -0.26}, "agreement": "The slab's 3 methods with dispersion disagree on the sign, and span 0.10 eV, about a value near zero. RPBE, without dispersion, has the opposite sign to r²SCAN+rVV10."}, {"quantity": "reaction energy with the by-product in the gas, from the reactants apart", "eV": {"r²SCAN+rVV10": 0.94, "optB88-vdW": 0.97, "rev-vdW-DF2": 0.73, "RPBE": -0.97}, "agreement": "The slab's 3 methods with dispersion agree on the sign, and span 0.24 eV, or 26% of r²SCAN+rVV10's value. RPBE, without dispersion, has the opposite sign to r²SCAN+rVV10."}, {"quantity": "the same, with the product in its settled form", "eV": {"r²SCAN+rVV10": 0.47, "optB88-vdW": 0.45, "rev-vdW-DF2": 0.22, "RPBE": -1.77}, "agreement": "The slab's 3 methods with dispersion agree on the sign, and span 0.25 eV, or 53% of r²SCAN+rVV10's value. RPBE, without dispersion, has the opposite sign to r²SCAN+rVV10."}, {"quantity": "desorption energy of the by-product, which includes the surface's relaxation afterwards, with no barrier searched for", "eV": {"r²SCAN+rVV10": 0.9, "optB88-vdW": 1.03, "rev-vdW-DF2": 0.77, "RPBE": -0.71}, "agreement": "The slab's 3 methods with dispersion agree on the sign, and span 0.26 eV, or 29% of r²SCAN+rVV10's value. RPBE, without dispersion, has the opposite sign to r²SCAN+rVV10."}], "states": [{"state": "the path's start", "is": "a minimum", "energy_eV": -0.13, "lengths_Å": {"H227–O152": 2.16, "O226–H227": 0.97, "O226–Cu82": 2.77, "O152–Cu82": 2.61, "O152–Cu94": 2.12, "O153–Cu99": 1.99}, "other_bonds_since_the_reactants": "Cu93–O191 and Cu100–O226 formed, and Cu100–O166 parted"}, {"state": "the saddle", "is": "a saddle", "energy_eV": 0.46, "lengths_Å": {"H227–O152": 1.17, "O226–H227": 1.21, "O226–Cu82": 2.08, "O152–Cu82": 3.08, "O152–Cu94": 3.32, "O153–Cu99": 2.11}, "angles_deg": {"O226–H227–O152": 169, "Cu82–O152–H227": 38, "Cu94–O152–H227": 81}, "imaginary_wavenumber_per_cm": 396, "bonded_neighbours_Å": {"Cu82": "O226 2.08, 9 Cu at 2.43 to 2.67", "Cu94": "9 Cu at 2.43 to 2.54", "Cu99": "O153 2.11, 9 Cu at 2.50 to 2.68", "O152": "H227 1.17, C151 1.29", "O153": "C151 1.24, Cu99 2.11", "O226": "H228 0.99, H227 1.21, Cu100 2.03, Cu82 2.08", "H227": "O152 1.17, O226 1.21"}, "bader_charges_e": {"Cu82": 0.19, "Cu94": 0.07, "Cu99": 0.25, "O152": -1.25, "O153": -1.21, "O226": -1.24, "H227": 0.64}, "work_function_eV": 3.53, "dipole_e_Å": 1.15, "other_bonds_since_the_reactants": "Cu100–O226 formed, and Cu100–O166 parted"}, {"state": "the path's end", "is": "a minimum", "energy_eV": 0.04, "lengths_Å": {"H227–O152": 1.01, "O226–H227": 1.69, "O226–Cu82": 1.97, "O152–Cu82": 3.79, "O152–Cu94": 4.11, "O153–Cu99": 4.83}, "bonded_neighbours_Å": {"Cu82": "O226 1.97, 9 Cu at 2.46 to 2.68", "Cu94": "9 Cu at 2.45 to 2.53", "Cu99": "9 Cu at 2.44 to 2.52", "O152": "H227 1.01, C151 1.33", "O153": "C151 1.21", "O226": "H228 0.98, Cu82 1.97, Cu100 2.08", "H227": "O152 1.01"}, "bader_charges_e": {"Cu82": 0.24, "Cu94": 0.07, "Cu99": 0.11, "O152": -1.22, "O153": -1.25, "O226": -1.2, "H227": 0.65}, "work_function_eV": 3.7, "dipole_e_Å": 1.01, "other_bonds_since_the_reactants": "Cu100–O226 formed"}, {"state": "the surface after the step", "is": "a minimum", "lengths_Å": {"O226–Cu82": 1.95}, "bonded_neighbours_Å": {"Cu82": "O226 1.95, 9 Cu at 2.46 to 2.68", "Cu94": "9 Cu at 2.45 to 2.52", "Cu99": "9 Cu at 2.45 to 2.54", "O226": "H228 0.97, Cu82 1.95, Cu100 1.98"}, "bader_charges_e": {"Cu82": 0.24, "Cu94": 0.06, "Cu99": 0.16, "O226": -1.18}, "work_function_eV": 3.62, "dipole_e_Å": 1.08, "other_bonds_since_the_reactants": "Cu100–O226 formed, and Cu100–O166 parted"}, {"state": "the leaving gas", "is": "a molecule of C₄H₈O₂", "lengths_Å": {"H227–O152": 0.97}, "bonded_neighbours_Å": {"O152": "H227 0.97, C151 1.36", "O153": "C151 1.20", "H227": "O152 0.97"}, "bader_charges_e": {"O152": -1.15, "O153": -1.23, "H227": 0.59}, "homo_lumo_gap_eV": {"r²SCAN+rVV10": 6.03}}, {"state": "the settled product", "bonded_neighbours_Å": {"Cu82": "O226 2.02, 9 Cu at 2.44 to 2.60", "Cu94": "O226 2.00, 9 Cu at 2.45 to 2.61", "Cu99": "O226 1.98, 9 Cu at 2.43 to 2.61", "O226": "H228 0.97, Cu99 1.98, Cu94 2.00, Cu82 2.02"}, "bader_charges_e": {"Cu82": 0.26, "Cu94": 0.26, "Cu99": 0.23, "O226": -1.2}, "work_function_eV": 3.49, "dipole_e_Å": 1.18}], "vibrations_at_its_top": {"method": "r²SCAN+rVV10, harmonic, with imaginary wavenumbers written as negative", "moving_atoms": "C4H9O4", "zero_point_energy_less_the_reactants_eV": -0.01, "wavenumbers_per_cm": [3257, 3105, 3088, 3084, 3064, 3036, 3017, 3004, 1676, 1602, 1496, 1489, 1479, 1446, 1442, 1397, 1362, 1331, 1316, 1271, 1233, 1118, 1097, 1054, 1014, 943, 928, 898, 887, 815, 759, 743, 687, 577, 521, 463, 455, 352, 296, 272, 263, 232, 196, 178, 138, 136, 112, 96, 54, 45, -423]}, "positions_Å": {"the saddle": "Cu82 -1.47 5.01 12.06; Cu94 -3.62 3.76 12.07; Cu99 -3.70 6.24 12.35; Cu100 -1.46 7.51 12.11; C148 -2.99 5.37 19.14; C149 -2.55 5.28 17.69; C150 -3.74 5.39 16.73; C151 -3.32 5.41 15.28; O152 -2.32 4.64 15.00; O153 -3.84 6.17 14.46; H154 -2.14 5.31 19.82; H155 -3.50 6.32 19.34; H156 -3.68 4.56 19.40; H157 -2.04 4.34 17.50; H158 -1.83 6.07 17.46; H159 -4.40 4.53 16.87; H160 -4.33 6.27 16.94; O226 -1.19 6.27 13.70; H227 -1.71 5.35 14.30; H228 -0.29 6.41 14.08", "the surface after the step": "Cu82 -1.52 4.96 12.14; Cu94 -3.65 3.74 12.05; Cu99 -3.66 6.26 12.11; Cu100 -1.45 7.50 12.11; O226 -1.77 6.24 13.60; H228 -0.98 6.19 14.16"}, "notes_on_the_results": {"doubts": ["The path's start lies 0.71 eV above the adsorbed complex. No path up to it was converged, so a higher saddle may lie there."]}}], "rates": {"about": "Rates are by transition-state theory, from each named method's energies on r²SCAN+rVV10's structures, with a value for each temperature. The spread is the range of the methods' logarithms. rev-vdW-DF2 and optB88-vdW are close kin, so their agreement shows little. Gases are ideal, with their translation, rigid rotation, symmetry number and spin. Calculated vibrations are r²SCAN+rVV10's harmonic ones, of the whole molecule and of the surface's light atoms that it engages. A small imaginary one counts as real, and any under 50 cm⁻¹ is raised to that. Every site is taken to cover 0.2 nm², to match the calculated one, to ignore its neighbours and to trap each molecule that strikes it while it's empty. Desorption follows from that by detailed balance. “At once” marks a constant over kT/h, about 10¹³ s⁻¹, where this theory fails and no spread is given. A reaction's rate is how fast an unreacted site is converted for good, if that were its only reaction. A layer's group that leaves as a molecule counts as lost only once it's in the gas. The rate includes the wait for a molecule, so it can't exceed the collisions, and methods that all reach that limit may still differ on the barrier. Tunnelling, other conformers and a weakly bound molecule's free gliding are left out, so the spread isn't the whole error. These are single steps on an ideal face, and not rates of growth.", "celsius": [150, 250, 350, 450], "gas_pressure_Pa": 10, "log10_collisions_with_a_site_per_second": [4.8, 4.7, 4.7, 4.7], "the_whole_molecule": {"vibrations": "calculated", "entropy_of_adsorption_J_per_mol_K_at_250_C_and_1_bar": -164, "desorption": {"log10_prefactor_per_second_at_250_C": 17.1, "arrhenius_activation_energy_eV_at_250_C": {"r²SCAN+rVV10": 0.72, "rev-vdW-DF2": 0.53, "optB88-vdW": 0.58}, "log10_rate_constant_per_second": {"r²SCAN+rVV10": [8.4, 10.1, 11.2, 12.0], "rev-vdW-DF2": [10.7, 11.9, 12.8, "at once"], "optB88-vdW": [10.1, 11.4, 12.3, 13.0], "spread": [2.3, 1.8, 1.6, null]}}, "log10_share_of_sites_taken_if_it_did_not_react": {"r²SCAN+rVV10": [-3.6, -5.4, -6.5, -7.3], "rev-vdW-DF2": [-5.9, -7.2, -8.1, -8.7], "optB88-vdW": [-5.3, -6.7, -7.6, -8.3], "spread": [2.3, 1.8, 1.6, 1.4]}}, "reactions": [{"equation": "C₄H₇O₂* + H₂O → nPrCOOH + OH*", "vibrations": "calculated", "over_its_transition_state_from_the_bound_molecule": {"log10_prefactor_per_second_at_250_C": 13.5, "arrhenius_activation_energy_eV_at_250_C": {"r²SCAN+rVV10": 1.16, "rev-vdW-DF2": 1.02, "optB88-vdW": 1.06}, "log10_rate_constant_per_second": {"r²SCAN+rVV10": [-0.3, 2.4, 4.2, 5.5], "rev-vdW-DF2": [1.3, 3.7, 5.3, 6.4], "optB88-vdW": [1.0, 3.4, 5.0, 6.2], "spread": [1.6, 1.3, 1.1, 0.9]}}, "log10_reverse_rate_constant_per_second": {"r²SCAN+rVV10": [8.1, 8.8, 9.2, 9.6], "rev-vdW-DF2": [6.4, 7.4, 8.1, 8.6], "optB88-vdW": [6.4, 7.4, 8.1, 8.6], "spread": [1.7, 1.4, 1.1, 1.0]}, "desorption_of_its_by_product": {"log10_prefactor_per_second_at_250_C": 17.6, "arrhenius_activation_energy_eV_at_250_C": {"r²SCAN+rVV10": 0.8, "rev-vdW-DF2": 0.67, "optB88-vdW": 0.94}, "log10_rate_constant_per_second": {"r²SCAN+rVV10": [8.0, 9.8, 11.1, 11.9], "rev-vdW-DF2": [9.5, 11.1, 12.1, 12.8], "optB88-vdW": [6.4, 8.6, 10.0, 11.0], "spread": [3.1, 2.5, 2.1, 1.8]}}, "log10_chance_that_a_colliding_molecule_reacts_before_it_leaves": {"r²SCAN+rVV10": [-9.1, -7.8, -7.1, -6.5], "rev-vdW-DF2": [-9.4, -8.3, -7.5, -6.9], "optB88-vdW": [-9.4, -8.1, -7.3, -6.8], "spread": [0.3, 0.5, 0.4, 0.4]}, "log10_rate_per_site_per_second": {"r²SCAN+rVV10": [-4.3, -3.0, -2.4, -1.9], "rev-vdW-DF2": [-4.6, -3.5, -2.8, -2.3], "optB88-vdW": [-4.6, -3.4, -2.6, -2.1], "spread": [0.3, 0.5, 0.4, 0.4]}}]}, "notes_on_the_results": {"doubts": ["The face has rearranged under the bound molecule, in that 1 of its Cu–O bonds parted. The binding includes that, and no barrier to it was searched for."]}, "run_times": ["r²SCAN+rVV10 relaxation, with the learned potential PET-MAD choosing the steps, 6 runs (214 to 228 atoms): 209 to 1,444 s each on 16 vCPUs (AMD EPYC, Intel Xeon).", "r²SCAN+rVV10 single point, with a search for lower electronic states, 9 runs (214 to 228 atoms): 1,677 to 5,059 s each on 16 vCPUs (AMD EPYC, Intel Xeon).", "r²SCAN+rVV10 relaxation of a molecule in the DFT code, with the learned potential PET-MAD choosing the steps, 2 runs (3 to 14 atoms): 14 to 49 s each on 8 vCPUs (AMD EPYC, Intel Xeon).", "r²SCAN+rVV10 single point of a molecule in the DFT code, with a search for lower electronic states, 2 runs (3 to 14 atoms): 15 to 47 s each on 8 vCPUs (AMD EPYC, Intel Xeon).", "search for the step's paths with the learned potential PET-MAD and D3(BJ) (228 atoms): 6,203 s on 32 vCPUs (Intel Xeon).", "r²SCAN+rVV10 search for saddles and their ends in the DFT code, with the learned potential PET-MAD choosing the steps (228 atoms): 3,302 s on 16 vCPUs (AMD EPYC).", "anneals by molecular dynamics, and relaxations with a learned potential, and not DFT (214 atoms): 99 s on one shared H100.", "rev-vdW-DF2 single point, with a search for lower electronic states, 2 runs (214 to 225 atoms): 709 to 1,203 s each on 16 vCPUs (AMD EPYC).", "optB88-vdW single point, with a search for lower electronic states, 2 runs (214 to 225 atoms): 891 to 1,059 s each on 16 vCPUs (AMD EPYC).", "RPBE single point, with a search for lower electronic states, 2 runs (214 to 225 atoms): 1,800 to 3,671 s each on 16 vCPUs (Intel Xeon).", "rev-vdW-DF2 single point of a molecule in the DFT code, with a search for lower electronic states, 2 runs (3 to 14 atoms): 9 to 25 s each on 8 vCPUs (AMD EPYC).", "optB88-vdW single point of a molecule in the DFT code, with a search for lower electronic states, 2 runs (3 to 14 atoms): 16 to 27 s each on 8 vCPUs (AMD EPYC).", "RPBE single point of a molecule in the DFT code, with a search for lower electronic states, 2 runs (3 to 14 atoms): 6 to 14 s each on 8 vCPUs (AMD EPYC).", "rev-vdW-DF2 single points on 4 structures in the DFT code, with a search for lower electronic states (228 atoms): 6,364 s on 16 vCPUs (Intel Xeon).", "optB88-vdW single points on 4 structures in the DFT code, with a search for lower electronic states (228 atoms): 18,047 s on 16 vCPUs (Intel Xeon).", "RPBE single points on 4 structures in the DFT code, with a search for lower electronic states (228 atoms): 3,746 s on 16 vCPUs (Intel Xeon).", "r²SCAN+rVV10 force constants by finite differences in the DFT code, 8 runs (214 to 228 atoms): 2,508 to 9,719 s each on 16 vCPUs (AMD EPYC, Intel Xeon).", "r²SCAN+rVV10 force constants by finite differences in the DFT code, 2 runs (3 to 14 atoms): 57 to 371 s each on 8 vCPUs (AMD EPYC)."]}